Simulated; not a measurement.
{"formula": "Ca5Ta4O15", "space_group": "P-3c1", "property": "band gap under pressure", "method": {"name": "r²SCAN, from cells of slightly less and more volume with the shape and atoms relaxed, at 0 K", "program": "dft", "known_error": "In our tests of r²SCAN on nine mostly stiff crystals without moments, the gap's dE/d ln V was on average 1.0 eV from the measured one and its dE/dP 7 meV per GPa, though a soft crystal's error per GPa can be many times that."}, "notes": ["The slopes leave out spin–orbit coupling, which can change them.", "The remaining notes are on the crystal's structure and ground state.", "In a wide-gap oxide of Ti, V, Nb, Ta, Mo or W, the gap in r²SCAN is typically 0 to 15% below the measured edge of absorption, by our tests.", "With spin–orbit coupling a gap in r²SCAN is usually too narrow, so it needn't be nearer the real one than the gap without."], "caution": "The crystal's structure or ground state is in some doubt; see the notes after the results.", "values": {"gap_slope_with_pressure_meV_per_GPa": 16.5, "gap_slope_with_log_volume_eV": -2.54, "least_direct_gap_slope_with_log_volume_eV": -2.54, "hydrostatic_bulk_modulus_GPa": 154}, "structure": {"cell": {"a": 5.484, "c": 23.238}, "sites": [["Ca", "2b", 0, 0, 0], ["Ca", "4d", "1/3", "2/3", 0.1169], ["Ca", "4d", "1/3", "2/3", 0.2685], ["Ta", "4c", 0, 0, 0.1569], ["Ta", "4d", "1/3", "2/3", 0.4475], ["O", "6e", 0.5, 0, 0], ["O", "12g", 0.0734, 0.338, 0.1928], ["O", "12g", 0.0976, 0.3223, 0.9044]], "relaxed_in": "r²SCAN", "starting_structure": "a calculated one from the Materials Project"}, "ground_state": {"method": "r²SCAN", "program": "dft", "energy_above_hull_meV_per_atom": 59, "band_gap_eV": 3.89, "band_gap_with_spin_orbit_eV": 3.76, "magnetic_order": "none"}, "notes_on_the_results": {"notes": ["With 2% less and more volume (steps of 0.02 in ln V), and the shape and atoms relaxed, the pressure changes by +3.20 and −2.95 GPa, which is a bulk modulus of 154 GPa. Each 1% of volume changes a by 0.30% and c by 0.41%.", "The r²SCAN gap changes by +50 meV when squeezed and by −52 meV when stretched, so dE/d ln V is −2.54 eV and dE/dP is 16.5 meV per GPa.", "The gap stays direct, so the least direct gap has nearly the same slope.", "The remaining notes are on the crystal's structure and ground state.", "Another structure of this formula, one built by analogy with a form of Sr₅Ta₄O₁₅, in space group P-3c1 too but with its atoms arranged differently, lies 57 meV per atom below the crystal.", "The ground state's band edges weren't searched for again with spin–orbit coupling, so its gap with that may be too wide."]}, "run_times": {"this_property": ["r²SCAN relaxation in a fixed cell, 5 runs (48 atoms, 98 k-points): from 32 s (4 steps) to 51 s (7 steps) on 16 vCPUs (AMD EPYC), summing to 3.2 min.", "r²SCAN single point with band energies, 3 runs (48 atoms, bands at 13 k-points): from 13 s (25 k-points) to 24 s (16 k-points) on 16 vCPUs, summing to 51 s.", "Together these used 65 vCPU-minutes."]}}